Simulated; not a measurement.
{"series": "Core levels of the products of the adsorption of Cr(CO)6 on Ru(0001)", "what_changes": "how the surface is ended", "about": "These values are gathered from the members' own records, and the series may have further members that aren't given here. A pair of members is compared in the methods that have both. The methods disagree on it if two put it in opposite orders, each by more than any stated margin, and it's otherwise too close to tell if one is within that margin. Signs are counted likewise. A percentage is null where the mean size is within the margin. Agreement between methods doesn't show that they're right.", "quantities": [{"quantity": "Cr 2p3/2 binding energy from the Fermi level, in eV", "methods_and_checks": ["Plane-wave PAW DFT in VASP 6.6.1, as the difference of total energies with and without a core hole, corrected on a surface for the hole's periodic images. Each functional takes the same structure, which r²SCAN+rVV10 in our DFT code relaxed, mostly from a learned potential's proposal. Each element's binding energies are tied to one measured line, so the functionals' agreement on their size shows little, and it's their changes between members that test them. The runs have a frozen core, and on our test molecules r²SCAN's 2p shifts of Al, Si, P and S were on average 6 to 7% larger than all-electron PySCF's, by up to 0.6 eV, and some metals' were off by as large a share or more. A small shift whose initial- and final-state parts nearly cancel can be off by a larger one. A member with unlike atoms of an element gives the sort that its note names. Unless the quantity names an element, that atom can be of another element from one member to the next, as the one that binds comes first. Outside metals each face has its own zero, its vacuum level, so a change of binding energy between faces includes that of their potentials, and spectra wouldn't show it as it stands. Members can differ in their site and coverage, and their own records have the known errors."], "members": [{"member": "bare Ru(0001)", "note": "2p3/2 of Cr in C4CrO4, bonded to 4 C, and to 3 Ru of the surface; its sort is unchecked against measurements", "r²SCAN": 573.67, "RPBE": 573.74, "PBEsol": 573.71}, {"member": "Ru(0001), with a quarter layer of O in hcp hollows (2×2)", "note": "2p3/2 of Cr in C5CrO5, bonded to 5 C, and to 3 Ru of the surface; its sort is unchecked against measurements", "r²SCAN": 574.04, "RPBE": 574.11, "PBEsol": 574.07}], "agreement": {"margin": 0.1, "all methods": {"on_each_member's_sign": {"agree": 2, "disagree": 0}, "on_each_pair's_order": {"agree": 1, "disagree": 0}}, "RPBE against r²SCAN": {"on_each_member's_sign": {"agree": 2, "disagree": 0}, "on_each_pair's_order": {"agree": 1, "disagree": 0}, "mean_difference": 0.07, "mean_absolute_difference_as_percent_of_the_mean_size": 0.0, "mean_absolute_difference_in_changes_between_members_as_percent_of_their_mean_size": 0.0}, "PBEsol against r²SCAN": {"on_each_member's_sign": {"agree": 2, "disagree": 0}, "on_each_pair's_order": {"agree": 1, "disagree": 0}, "mean_difference": 0.035, "mean_absolute_difference_as_percent_of_the_mean_size": 0.0, "mean_absolute_difference_in_changes_between_members_as_percent_of_their_mean_size": 2.7}}}, {"quantity": "shift from free Cr(CO)6's Cr bonded to 6 C, in eV", "methods_and_checks": ["Plane-wave PAW DFT in VASP 6.6.1, as the difference of total energies with and without a core hole, corrected on a surface for the hole's periodic images. Each functional takes the same structure, which r²SCAN+rVV10 in our DFT code relaxed, mostly from a learned potential's proposal. Each element's binding energies are tied to one measured line, so the functionals' agreement on their size shows little, and it's their changes between members that test them. The runs have a frozen core, and on our test molecules r²SCAN's 2p shifts of Al, Si, P and S were on average 6 to 7% larger than all-electron PySCF's, by up to 0.6 eV, and some metals' were off by as large a share or more. A small shift whose initial- and final-state parts nearly cancel can be off by a larger one. A member with unlike atoms of an element gives the sort that its note names. Unless the quantity names an element, that atom can be of another element from one member to the next, as the one that binds comes first. Outside metals each face has its own zero, its vacuum level, so a change of binding energy between faces includes that of their potentials, and spectra wouldn't show it as it stands. Members can differ in their site and coverage, and their own records have the known errors."], "members": [{"member": "bare Ru(0001)", "note": "2p3/2 of Cr in C4CrO4, bonded to 4 C, and to 3 Ru of the surface; counted from free Cr(CO)6's Cr bonded to 6 C; its sort is unchecked against measurements", "r²SCAN": -2.95, "RPBE": -2.98, "PBEsol": -2.81}, {"member": "Ru(0001), with a quarter layer of O in hcp hollows (2×2)", "note": "2p3/2 of Cr in C5CrO5, bonded to 5 C, and to 3 Ru of the surface; counted from free Cr(CO)6's Cr bonded to 6 C; its sort is unchecked against measurements", "r²SCAN": -2.42, "RPBE": -2.46, "PBEsol": -2.32}], "agreement": {"margin": 0.1, "all methods": {"on_each_member's_sign": {"agree": 2, "disagree": 0}, "on_each_pair's_order": {"agree": 1, "disagree": 0}}, "RPBE against r²SCAN": {"on_each_member's_sign": {"agree": 2, "disagree": 0}, "on_each_pair's_order": {"agree": 1, "disagree": 0}, "mean_difference": -0.035, "mean_absolute_difference_as_percent_of_the_mean_size": 1.3, "mean_absolute_difference_in_changes_between_members_as_percent_of_their_mean_size": 1.9}, "PBEsol against r²SCAN": {"on_each_member's_sign": {"agree": 2, "disagree": 0}, "on_each_pair's_order": {"agree": 1, "disagree": 0}, "mean_difference": 0.12, "mean_absolute_difference_as_percent_of_the_mean_size": 4.5, "mean_absolute_difference_in_changes_between_members_as_percent_of_their_mean_size": 7.5}}}, {"quantity": "O 1s binding energy from the Fermi level, in eV", "methods_and_checks": ["Plane-wave PAW DFT in VASP 6.6.1, as the difference of total energies with and without a core hole, corrected on a surface for the hole's periodic images. Each functional takes the same structure, which r²SCAN+rVV10 in our DFT code relaxed, mostly from a learned potential's proposal. Each element's binding energies are tied to one measured line, so the functionals' agreement on their size shows little, and it's their changes between members that test them. The runs have a frozen core, and on our test molecules r²SCAN's 2p shifts of Al, Si, P and S were on average 6 to 7% larger than all-electron PySCF's, by up to 0.6 eV, and some metals' were off by as large a share or more. A small shift whose initial- and final-state parts nearly cancel can be off by a larger one. A member with unlike atoms of an element gives the sort that its note names. Unless the quantity names an element, that atom can be of another element from one member to the next, as the one that binds comes first. Outside metals each face has its own zero, its vacuum level, so a change of binding energy between faces includes that of their potentials, and spectra wouldn't show it as it stands. Members can differ in their site and coverage, and their own records have the known errors."], "members": [{"member": "bare Ru(0001)", "note": "1s of O in C4CrO4, bonded to C, and to Ru of the surface; the mean of 1 at 530.88 and 1 at 531.34 in r²SCAN; its sort is unchecked against measurements", "r²SCAN": 531.11, "RPBE": 531.11, "PBEsol": 531.26}, {"member": "Ru(0001), with a quarter layer of O in hcp hollows (2×2)", "note": "1s of O in C5CrO5, bonded to C, and to Ru of the surface; its sort is unchecked against measurements", "r²SCAN": 531.26, "RPBE": 531.27, "PBEsol": 531.4}], "agreement": {"margin": 0.1, "all methods": {"on_each_member's_sign": {"agree": 2, "disagree": 0}, "on_each_pair's_order": {"agree": 1, "disagree": 0}}, "RPBE against r²SCAN": {"on_each_member's_sign": {"agree": 2, "disagree": 0}, "on_each_pair's_order": {"agree": 1, "disagree": 0}, "mean_difference": 0.005, "mean_absolute_difference_as_percent_of_the_mean_size": 0.0, "mean_absolute_difference_in_changes_between_members_as_percent_of_their_mean_size": 6.7}, "PBEsol against r²SCAN": {"on_each_member's_sign": {"agree": 2, "disagree": 0}, "on_each_pair's_order": {"agree": 1, "disagree": 0}, "mean_difference": 0.145, "mean_absolute_difference_as_percent_of_the_mean_size": 0.0, "mean_absolute_difference_in_changes_between_members_as_percent_of_their_mean_size": 6.7}}}, {"quantity": "shift from free Cr(CO)6's O bonded to C, in eV", "methods_and_checks": ["Plane-wave PAW DFT in VASP 6.6.1, as the difference of total energies with and without a core hole, corrected on a surface for the hole's periodic images. Each functional takes the same structure, which r²SCAN+rVV10 in our DFT code relaxed, mostly from a learned potential's proposal. Each element's binding energies are tied to one measured line, so the functionals' agreement on their size shows little, and it's their changes between members that test them. The runs have a frozen core, and on our test molecules r²SCAN's 2p shifts of Al, Si, P and S were on average 6 to 7% larger than all-electron PySCF's, by up to 0.6 eV, and some metals' were off by as large a share or more. A small shift whose initial- and final-state parts nearly cancel can be off by a larger one. A member with unlike atoms of an element gives the sort that its note names. Unless the quantity names an element, that atom can be of another element from one member to the next, as the one that binds comes first. Outside metals each face has its own zero, its vacuum level, so a change of binding energy between faces includes that of their potentials, and spectra wouldn't show it as it stands. Members can differ in their site and coverage, and their own records have the known errors."], "members": [{"member": "bare Ru(0001)", "note": "1s of O in C4CrO4, bonded to C, and to Ru of the surface; the mean of 1 at -3.99 and 1 at -3.52 in r²SCAN; counted from free Cr(CO)6's O bonded to C; its sort is unchecked against measurements", "r²SCAN": -3.76, "RPBE": -3.7, "PBEsol": -3.47}, {"member": "Ru(0001), with a quarter layer of O in hcp hollows (2×2)", "note": "1s of O in C5CrO5, bonded to C, and to Ru of the surface; counted from free Cr(CO)6's O bonded to C; its sort is unchecked against measurements", "r²SCAN": -3.44, "RPBE": -3.39, "PBEsol": -3.19}], "agreement": {"margin": 0.1, "all methods": {"on_each_member's_sign": {"agree": 2, "disagree": 0}, "on_each_pair's_order": {"agree": 1, "disagree": 0}}, "RPBE against r²SCAN": {"on_each_member's_sign": {"agree": 2, "disagree": 0}, "on_each_pair's_order": {"agree": 1, "disagree": 0}, "mean_difference": 0.055, "mean_absolute_difference_as_percent_of_the_mean_size": 1.5, "mean_absolute_difference_in_changes_between_members_as_percent_of_their_mean_size": 3.1}, "PBEsol against r²SCAN": {"on_each_member's_sign": {"agree": 2, "disagree": 0}, "on_each_pair's_order": {"agree": 1, "disagree": 0}, "mean_difference": 0.27, "mean_absolute_difference_as_percent_of_the_mean_size": 7.5, "mean_absolute_difference_in_changes_between_members_as_percent_of_their_mean_size": 12.5}}}, {"quantity": "C 1s binding energy from the Fermi level, in eV", "methods_and_checks": ["Plane-wave PAW DFT in VASP 6.6.1, as the difference of total energies with and without a core hole, corrected on a surface for the hole's periodic images. Each functional takes the same structure, which r²SCAN+rVV10 in our DFT code relaxed, mostly from a learned potential's proposal. Each element's binding energies are tied to one measured line, so the functionals' agreement on their size shows little, and it's their changes between members that test them. The runs have a frozen core, and on our test molecules r²SCAN's 2p shifts of Al, Si, P and S were on average 6 to 7% larger than all-electron PySCF's, by up to 0.6 eV, and some metals' were off by as large a share or more. A small shift whose initial- and final-state parts nearly cancel can be off by a larger one. A member with unlike atoms of an element gives the sort that its note names. Unless the quantity names an element, that atom can be of another element from one member to the next, as the one that binds comes first. Outside metals each face has its own zero, its vacuum level, so a change of binding energy between faces includes that of their potentials, and spectra wouldn't show it as it stands. Members can differ in their site and coverage, and their own records have the known errors."], "members": [{"member": "bare Ru(0001)", "note": "1s of C in CO, bonded to O, and to 3 Ru of the surface; its sort is unchecked against measurements", "r²SCAN": 285.01, "RPBE": 284.98, "PBEsol": 285.18}, {"member": "Ru(0001), with a quarter layer of O in hcp hollows (2×2)", "note": "1s of C in C5CrO5, bonded to O and Cr, and to 3 Ru of the surface; its sort is unchecked against measurements", "r²SCAN": 285.3, "RPBE": 285.29, "PBEsol": 285.5}], "agreement": {"margin": 0.1, "all methods": {"on_each_member's_sign": {"agree": 2, "disagree": 0}, "on_each_pair's_order": {"agree": 1, "disagree": 0}}, "RPBE against r²SCAN": {"on_each_member's_sign": {"agree": 2, "disagree": 0}, "on_each_pair's_order": {"agree": 1, "disagree": 0}, "mean_difference": -0.02, "mean_absolute_difference_as_percent_of_the_mean_size": 0.0, "mean_absolute_difference_in_changes_between_members_as_percent_of_their_mean_size": 6.9}, "PBEsol against r²SCAN": {"on_each_member's_sign": {"agree": 2, "disagree": 0}, "on_each_pair's_order": {"agree": 1, "disagree": 0}, "mean_difference": 0.185, "mean_absolute_difference_as_percent_of_the_mean_size": 0.1, "mean_absolute_difference_in_changes_between_members_as_percent_of_their_mean_size": 10.3}}}, {"quantity": "shift from free Cr(CO)6's C bonded to O and Cr, in eV", "methods_and_checks": ["Plane-wave PAW DFT in VASP 6.6.1, as the difference of total energies with and without a core hole, corrected on a surface for the hole's periodic images. Each functional takes the same structure, which r²SCAN+rVV10 in our DFT code relaxed, mostly from a learned potential's proposal. Each element's binding energies are tied to one measured line, so the functionals' agreement on their size shows little, and it's their changes between members that test them. The runs have a frozen core, and on our test molecules r²SCAN's 2p shifts of Al, Si, P and S were on average 6 to 7% larger than all-electron PySCF's, by up to 0.6 eV, and some metals' were off by as large a share or more. A small shift whose initial- and final-state parts nearly cancel can be off by a larger one. A member with unlike atoms of an element gives the sort that its note names. Unless the quantity names an element, that atom can be of another element from one member to the next, as the one that binds comes first. Outside metals each face has its own zero, its vacuum level, so a change of binding energy between faces includes that of their potentials, and spectra wouldn't show it as it stands. Members can differ in their site and coverage, and their own records have the known errors."], "members": [{"member": "bare Ru(0001)", "note": "1s of C in CO, bonded to O, and to 3 Ru of the surface; counted from free Cr(CO)6's C bonded to O and Cr; its sort is unchecked against measurements", "r²SCAN": -3.5, "RPBE": -3.37, "PBEsol": -3.21}, {"member": "Ru(0001), with a quarter layer of O in hcp hollows (2×2)", "note": "1s of C in C5CrO5, bonded to O and Cr, and to 3 Ru of the surface; counted from free Cr(CO)6's C bonded to O and Cr; its sort is unchecked against measurements", "r²SCAN": -3.05, "RPBE": -2.91, "PBEsol": -2.76}], "agreement": {"margin": 0.1, "all methods": {"on_each_member's_sign": {"agree": 2, "disagree": 0}, "on_each_pair's_order": {"agree": 1, "disagree": 0}}, "RPBE against r²SCAN": {"on_each_member's_sign": {"agree": 2, "disagree": 0}, "on_each_pair's_order": {"agree": 1, "disagree": 0}, "mean_difference": 0.135, "mean_absolute_difference_as_percent_of_the_mean_size": 4.1, "mean_absolute_difference_in_changes_between_members_as_percent_of_their_mean_size": 2.2}, "PBEsol against r²SCAN": {"on_each_member's_sign": {"agree": 2, "disagree": 0}, "on_each_pair's_order": {"agree": 1, "disagree": 0}, "mean_difference": 0.29, "mean_absolute_difference_as_percent_of_the_mean_size": 8.9, "mean_absolute_difference_in_changes_between_members_as_percent_of_their_mean_size": 0.0}}}, {"quantity": "shift from the substrate's own line, of a surface atom that the species has changed, in eV", "methods_and_checks": ["Plane-wave PAW DFT in VASP 6.6.1, as the difference of total energies with and without a core hole, corrected on a surface for the hole's periodic images. Each functional takes the same structure, which r²SCAN+rVV10 in our DFT code relaxed, mostly from a learned potential's proposal. Each element's binding energies are tied to one measured line, so the functionals' agreement on their size shows little, and it's their changes between members that test them. The runs have a frozen core, and on our test molecules r²SCAN's 2p shifts of Al, Si, P and S were on average 6 to 7% larger than all-electron PySCF's, by up to 0.6 eV, and some metals' were off by as large a share or more. A small shift whose initial- and final-state parts nearly cancel can be off by a larger one. A member with unlike atoms of an element gives the sort that its note names. Unless the quantity names an element, that atom can be of another element from one member to the next, as the one that binds comes first. Outside metals each face has its own zero, its vacuum level, so a change of binding energy between faces includes that of their potentials, and spectra wouldn't show it as it stands. Members can differ in their site and coverage, and their own records have the known errors."], "members": [{"member": "bare Ru(0001)", "note": "3d5/2 of surface Ru bonded to 9 Ru, and to C of the species; its sort is unchecked against measurements", "r²SCAN": -0.39, "RPBE": -0.38, "PBEsol": -0.36}, {"member": "Ru(0001), with a quarter layer of O in hcp hollows (2×2)", "note": "3d5/2 of surface Ru bonded to 9 Ru, and to C of the species; its sort is unchecked against measurements", "r²SCAN": -0.19, "RPBE": -0.18, "PBEsol": -0.19}], "agreement": {"margin": 0.1, "all methods": {"on_each_member's_sign": {"agree": 2, "disagree": 0}, "on_each_pair's_order": {"agree": 1, "disagree": 0}}, "RPBE against r²SCAN": {"on_each_member's_sign": {"agree": 2, "disagree": 0}, "on_each_pair's_order": {"agree": 1, "disagree": 0}, "mean_difference": 0.01, "mean_absolute_difference_as_percent_of_the_mean_size": 3.4, "mean_absolute_difference_in_changes_between_members_as_percent_of_their_mean_size": 0.0}, "PBEsol against r²SCAN": {"on_each_member's_sign": {"agree": 2, "disagree": 0}, "on_each_pair's_order": {"agree": 1, "disagree": 0}, "mean_difference": 0.015, "mean_absolute_difference_as_percent_of_the_mean_size": 5.2, "mean_absolute_difference_in_changes_between_members_as_percent_of_their_mean_size": 15.0}}}]}